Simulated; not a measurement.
{"formula": "LaH2I3", "space_group": "C2/m", "property": "relaxed structure and formation energy", "method": {"name": "r²SCAN+rVV10", "program": "our DFT code", "known_error": "On molecular and organic crystals with hydrogen in our tests, none with a Hubbard U, it put 14 formation energies 0.1 eV per atom below their measured enthalpies, and made volumes 5% too small, on average. Its competing phases and elements may have used any of our builds. Put on one zero, their energies agreed within 0.13 meV per atom in nine of ten, but about one magnetic run in fifty ended in another state."}, "notes": ["The values with spin–orbit coupling rest on a further run, with no atom moved. All the others leave it out. In our tests on six compounds, our DFT code and VASP differed by 0.01 eV per atom on average in the coupling's effect on the formation energy.", "The hull is built from a list of measured and predicted phases of these elements, in the same method. Most of those were relaxed by a learned potential and then loosely by DFT, which in a few left the potential's cell as it was.", "The formation energy leaves out zero-point energy, which matters with so much hydrogen.", "A label such as La1 counts that element's sites, in the structure's order.", "The formation energy is relative to double hcp La, H₂ molecules and solid I₂.", "The gap of a halide in r²SCAN+rVV10 is typically 25 to 35% too narrow, by our tests.", "With spin–orbit coupling a gap in r²SCAN+rVV10 is usually too narrow, so it needn't be nearer the real one than the gap without."], "structure": {"cell": {"a": 13.587, "b": 8.382, "c": 8.28, "beta": 111.34}, "sites": [["La", "2a", 0, 0, 0], ["La", "2c", 0, 0, 0.5], ["H", "4i", 0.3365, 0, 0.3347], ["H", "4i", 0.3759, 0, 0.2914], ["I", "4i", 0.1922, 0, 0.8649], ["I", "8j", 0.0947, 0.2512, 0.3058]], "relaxed_in": "r²SCAN+rVV10", "before_relaxation": {"source": "a calculated one from the Alexandria database", "space_group": "P-1", "cell": {"a": 8.264, "b": 8.272, "c": 8.616, "alpha": 61.74, "beta": 78.89, "gamma": 72.1}, "sites": [["La", "1a", 0, 0, 0], ["La", "1d", 0.5, 0, 0], ["H", "2i", 0.2241, 0.3514, 0.3967], ["H", "2i", 0.235, 0.2601, 0.392], ["I", "2i", 0.175, 0.3448, 0.8452], ["I", "2i", 0.2338, 0.8421, 0.3226], ["I", "2i", 0.3408, 0.8127, 0.8357]]}}, "values": {"formation_energy_eV_per_atom": -1.091, "energy_above_hull_meV_per_atom": 93, "cohesive_energy_eV_per_atom": 3.3, "band_gap_eV": 2.47, "gap_is_direct": false, "least_direct_gap_eV": 2.52, "density_g_per_cm3": 3.94, "volume_Å3_per_atom": 36.6, "magnetic_order": "none", "formation_energy_with_spin_orbit_eV_per_atom": -1.08, "band_gap_with_spin_orbit_eV": 2.35, "least_direct_gap_with_spin_orbit_eV": 2.48, "dimensions_of_bonding": 1, "is_polar": false, "nearest_neighbours_Å": {"H–H": 0.75, "La–I": 3.18}, "neighbours": {"La1": "6 I (4 at 3.18 and 2 at 3.19 Å) [LaI₆ octahedron, angles 82 to 98°]", "La2": "6 I (4 at 3.19 and 2 at 3.20 Å) [LaI₆ octahedron, angles 82 to 98°]", "H1": "1 H at 0.75 Å", "H2": "1 H at 0.75 Å", "I1": "2 La at 3.19 and 3.20 Å (81° apart)", "I2": "2 La at 3.18 and 3.19 Å (81° apart)"}, "lowest_mixture_of_other_formulas": [{"formula": "LaI3", "space_group": "Cmcm", "share_of_atoms": 0.667, "formation_energy_eV_per_atom": -1.773, "structure_is_from": "the Materials Project"}, {"formula": "H2", "space_group": "I4/mmm", "share_of_atoms": 0.333, "formation_energy_eV_per_atom": -0.004, "structure_is_from": "the Materials Project"}], "energy_above_that_mixture_meV_per_atom": 93}, "notes_on_the_results": {"notes": ["DFT reaches this structure both by itself and after a learned potential has taken the relaxation's first steps. No distortion of lower symmetry was looked for, except any that an order of spins or orbitals brings, so the crystal may be unstable against one.", "The crystal's relaxation began in space group P-1 with 12 atoms in the primitive cell, and ended within 0.03 Å of the higher symmetry of space group C2/m.", "Through its 6 I, each La shares faces with 2 La.", "The strongest bonds, judged by their lengths, form chains and separate H₂ groups, and the shortest contact between those is H–I at 3.47 Å.", "No other structure of this formula was found to lie lower.", "No moments survive from a start with parallel spins.", "The band gap is indirect, from a point near k = (0.49, 0, 0.28) to the zone-boundary point k = (1, 0, 0). At their nearest, the two edges' k-points lie 0.27 Å⁻¹ apart. The least direct gap lies at the zone-boundary point k = (1, 0, 0). Here k is in the reciprocal axes of the conventional cell."]}, "run_times": {"relaxation_and_ground_state": ["The learned potential PET-MAD, first guess at the structure, which DFT may not use (12 atoms): 9 s on 4 vCPUs (AMD EPYC).", "Our DFT code, r²SCAN+rVV10 single point, 2 runs (12 atoms, 3×3×3 k-mesh, spin-polarised): 7 to 11 s each on 16 vCPUs (Intel Xeon).", "Our DFT code, r²SCAN+rVV10 single point (12 atoms, 18 k-points): 14 s on 4 vCPUs (Intel Xeon).", "Our DFT code, r²SCAN+rVV10 relaxation, 5 runs (12 atoms): from 5 s (3×3×3 k-mesh, 2 steps) to 25 s (3×3×3 k-mesh, 11 steps) on 16 vCPUs (Intel Xeon), summing to 73 s.", "Our DFT code, r²SCAN+rVV10 single point with band energies, 3 runs (12 atoms, 3×3×3 k-mesh): from 8 s (bands at 15 k-points) to 13 s (bands at 106 k-points) on 16 vCPUs (Intel Xeon), summing to 33 s.", "Our DFT code, r²SCAN+rVV10+SOC single point with band energies, 2 runs (12 atoms, 18 k-points): 17 s (with a search for the band edges over many further k-points) and 22 s (bands at 14 k-points) on 16 vCPUs (Intel Xeon).", "Together these used 45 vCPU-minutes."]}}